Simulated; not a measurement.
{"formula": "YZnPO", "space_group": "R-3m", "property": "point defect", "of": {"defect": "Zr on Y's site"}, "method": {"name": "r²SCAN supercell at one k-point, searched from several starting structures in PBEsol, corrected for its size, and set against HSE06's band edges", "program": "VASP 6.6.1, with our DFT code for the band edges and the permittivity, and pydefect 0.10.1 for the correction", "known_error": "Twenty donors' levels were 0.15 eV from measured ones on average, but the seven deeper than 0.1 eV were 0.4 off and the worst 1.4; formation energies were 0.5 eV off for Schottky and Frenkel pairs, nearly all in halides, and a like calculation of neutral oxygen vacancies was 0.8 eV off."}, "notes": ["Charges from +1 to −3 were calculated, in a supercell of 56 atoms whose images lie 10.3 Å apart. There, at one mean-value k-point, away from Γ, VASP relaxed 20 defect structures with PBEsol, and then, with r²SCAN, the best at each charge that the defect held. A relaxation stops, often at its first step in the second functional, once it is predicted to gain under 4 meV more in the first or 8 meV in the second, and that gain is counted. One that runs out of steps may have up to 50 meV left. The size correction (after Kumagai and Oba) uses a static permittivity of 16 to 21 by axis.", "Where Zr has a partly filled d or f shell, its levels are less sure, since r²SCAN misplaces such a shell.", "Only the nearest neighbours are listed, so longer bonds may be left out.", "The remaining notes are on the crystal's structure and ground state.", "The gap in r²SCAN is typically 20 to 30% too narrow, by our tests."], "caution": "Some of these results are doubtful; see the notes after them.", "values": {"host_band_gap_eV": 2.04, "stable_charges": null, "transition_levels": [{"charges": "+1/0", "above_valence_band_eV": null, "below_conduction_band_eV": null}, {"charges": "0/-1", "above_valence_band_eV": null, "below_conduction_band_eV": null}], "formation_energy_with_fermi_level_at_valence_band_top_eV": {"+1": -0.07, "0": null, "-1": 3.23, "-2": 5.33, "-3": 7.86}, "formation_energy_with_fermi_level_in_mid_gap_eV": null, "growth_for_these_energies": {"favours_the_defect": "most", "chemical_potentials_from_elements_at_0_K_eV": {"Zr": -2.42, "Y": -3.25}, "in_equilibrium_with": ["elemental Zn", "solid Zn₃P₂ from the Materials Project", "solid ZrP from the Materials Project", "solid Y₂Zr₄O₁₁ from our own calculations"]}, "unpaired_electrons": {"+1": 0, "0": 1, "-1": 0}}, "structure": {"cell": {"a": 3.875, "c": 30.299}, "sites": [["Y", "6c", 0, 0, 0.1203], ["Zn", "6c", 0, 0, 0.3037], ["P", "6c", 0, 0, 0.3877], ["O", "6c", 0, 0, 0.1945]], "relaxed_in": "r²SCAN", "starting_structure": "a calculated one from the Materials Project"}, "ground_state": {"method": "r²SCAN", "program": "our DFT code", "energy_above_hull_meV_per_atom": 0, "magnetic_order": "none"}, "notes_on_the_results": {"notes": ["Aligned by the mean electrostatic potential, HSE06's valence-band top lies 0.29 eV below r²SCAN's, and its conduction-band bottom 0.18 eV above r²SCAN's, whose gap is 1.57 eV with the supercell's settings. Unless it is said below, a deep level stays put while those edges move, so its depth changes by that edge's shift.", "At a charge of +1, it has 4 O at 2.11 Å and 3 P at 3.01 Å, where Y had 4 O at 2.25 to 2.31 Å and 3 P at 3.00 Å. At a charge of −1, it has 4 O at 2.12 to 2.62 Å and 3 P at 2.79 to 3.18 Å, where Y had 4 O at 2.25 to 2.31 Å and 3 P at 3.00 Å, and lies 0.4 Å off the site. At a charge of 0 the defect has the localised electron. 53% of its orbital is on one Zr. The Zr's 4 bonds to O, of 2.11 Å, lengthen by between 0.04 and 0.20 Å, and its 3 bonds to P, of 3.01 Å, change by between −0.15 and +0.06 Å.", "The following capture's numbers are only for information, and aren't settled, since the energy of one of its two charges isn't. At a charge of 0 the defect can capture a hole from the valence-band top, which frees 1.55 eV. The atoms then move, by 2.2 amu^½ Å in mass-weighted distance, and give 0.66 eV to phonons, so the emission peaks at 0.90 eV. Of that relaxation, 0.15 eV is the correction for the cell's size, mostly for the ions' polarisation beyond it. The motion and its forces are only those within the cell. By the forces that set off that motion, the phonons' mean energy is 47 meV, and so the Huang–Rhys factor is 14. That makes the band 0.41 eV wide at half its height in the cold, and 0.49 eV at 300 K. The two states' parabolas cross 0.31 eV up, which is the classical barrier to capture without light. Any error in HSE06's gap passes into these energies.", "At a charge of 0 the electron is loosely trapped. In our tests such ones came out up to 1.1 eV deeper than in HSE06, so that charge's energy and levels aren't settled. That charge may be the lowest in mid-gap, so the energy there isn't settled.", "These numbers aren't settled, and are only for information. The charges that came out stable are +1, 0 and −1. With the Fermi level at the valence-band top, the formation energy came out at 1.48 eV at a charge of 0. A localised carrier's energy is from an orbital of the distorted cell without it, and moves with its band edge from r²SCAN to HSE06. Counted from the valence-band top, the runs put the level (+1/0) at 1.55 eV and the level (0/−1) at 1.75 eV. In mid-gap the formation energy came out at 0.95 eV.", "O₂ is taken as no richer than at 1000 K and 1 bar, and all else is at 0 K. With the Fermi level less than 0.07 eV above the valence-band top its energy is below zero, so it would form until it had pushed the Fermi level back.", "The remaining notes are on the crystal's structure and ground state.", "Learned potentials relaxed some other structures of this formula and put them higher, and DFT didn't calculate them, so one may still be lower."]}, "run_times": {"this_property": ["Our DFT code, r²SCAN single point (8 atoms, 100 k-points): 6 s on 4 vCPUs (AMD EPYC).", "Our DFT code, HSE06 single point with band energies (8 atoms, 100 k-points, bands at 2 k-points): 32 s on 16 vCPUs (AMD EPYC).", "Our DFT code, r²SCAN single point with band energies (8 atoms, 169 k-points, bands at 4 k-points): 7 s on 4 vCPUs (AMD EPYC).", "Our DFT code, r²SCAN DFPT Γ-point phonons, permittivity and Born charges with their ground state (8 atoms, 121 k-points, further k-points of its own for the field's response): 25 s on 16 vCPUs (AMD EPYC).", "pydefect, finite-size charge corrections, 27 runs: 2 to 3 s each on 4 vCPUs (AMD EPYC), summing to 72 s.", "Its runs, timed or not, include those on the perfect crystal, and any on an element, but not those behind its hull of competing phases."]}}